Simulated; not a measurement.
{"formula": "CuCoGaF6", "space_group": "P-31c", "property": "orbital make-up of the electronic states", "method": {"name": "r²SCAN+U (U = 2.3 eV on Co), with Löwdin's projections of the states", "program": "our DFT code", "known_error": "In our tests on eleven compounds of Cr to Ni, VASP's U, which acts on other orbitals than our DFT code's, gave the d states 1 to 9 points more of the valence edge, in one made the lowest empty state another band's, and moved the d states' centre up by up to 0.4 eV and the anion's p down by up to 0.6 in the five where those were compared, while another choice of orbitals often changes a share by 10 to 60% of itself."}, "notes": ["Our DFT code projects the states on free atoms' orbitals, made orthogonal by Löwdin's method, and our own script averages over energy, so counts and shares are approximate.", "A shell's centre is the mean energy of the middle 80% of its filled states, over all its element's atoms, and its marks are the means around their 10% and 90% points. Its count includes its share of the bonds, so a formally empty shell has one too.", "What a shell has below the lowest energy that is counted, as in the 2s bands of N, O and F, is left out, so its count can be short.", "Energies are from the valence-band top, and states are counted down to −12 eV, or −17 for Ga 4s. A shell may have gaps between its marks, so its centre is a mean and needn't be a level. Weight in a distant band can pull a mark far out, and the centre too.", "The U lowers the filled states of the shell that it acts on and raises the empty ones, so these figures depend on its size.", "The shares of the highest filled and the lowest empty state are means over any states that are degenerate with them. Those within 0.3 eV can differ, since a flatter band nearby can outweigh that state.", "The remaining notes are on the crystal's structure and ground state.", "In our tests on five chlorides and bromides, the gap in r²SCAN with a U was up to 1.5 eV too narrow. We have tested no fluoride, whose gap may be several eV too narrow.", "r²SCAN+U can choose the wrong magnetic order, or give one to a crystal that really has none."], "caution": "Some of these results are doubtful; see the notes after them.", "structure": {"cell": {"a": 5.223, "c": 9.13}, "sites": [["Cu", "2b", 0, 0, 0], ["Co", "2c", "1/3", "2/3", 0.25], ["Ga", "2d", "2/3", "1/3", 0.25], ["F", "12i", 0.0212, 0.3667, 0.637]], "relaxed_in": "r²SCAN+U (U = 2.3 eV on Co)", "starting_structure": "a calculated one from the Alexandria database"}, "values": {"filled_shells": {"Cu 3d": {"electrons_per_atom": 9.9, "centre_eV": -0.36, "lower_mark_eV": -0.6, "upper_mark_eV": 0.0}, "Co 3d": {"electrons_per_atom": 7.1, "centre_eV": -5.33, "lower_mark_eV": -8.6, "upper_mark_eV": -3.4}, "Ga 4s": {"electrons_per_atom": 0.4, "centre_eV": -10.37, "lower_mark_eV": -10.4, "upper_mark_eV": -7.9}, "Ga 4p": {"electrons_per_atom": 0.5, "centre_eV": -8.55, "lower_mark_eV": -9.1, "upper_mark_eV": -6.7}, "F 2p": {"electrons_per_atom": 5.6, "centre_eV": -7.21, "lower_mark_eV": -9.1, "upper_mark_eV": -5.7}}, "shares_within_0.3_eV_of_the_valence_band_top_percent": {"Cu 3d": 94, "F 2p": 4, "the rest": 1}, "shares_within_0.3_eV_of_the_conduction_band_bottom_percent": {"Co 3d": 20, "Ga 4s": 17, "F 2p": 3, "Ga 4p": 1, "the rest": 59}, "shares_of_the_highest_filled_state_percent": {"Cu 3d": 93, "F 2p": 6, "the rest": 1}, "shares_of_the_lowest_empty_state_percent": {"Ga 4s": 19, "Co 3d": 6, "F 2p": 2, "the rest": 73}}, "ground_state": {"method": "r²SCAN+U", "program": "our DFT code", "energy_above_hull_meV_per_atom": 122, "magnetic_order": "antiferromagnetic", "kind_of_order_is_decided_in_this_method": false}, "notes_on_the_results": {"notes": ["The rest of the states lies in shells that aren't named, such as most elements' outer s, or in no orbital, as between the atoms. At the conduction-band bottom it is so large that the named shells are a poor description. Most metals' empty p shells aren't projected on, so their neighbours' counts and shares take in part of that weight.", "The remaining notes are on the crystal's structure and ground state.", "The magnetic order is undecided, since the lowest states are too close to rank with confidence.", "The electrons with a U may settle in several states, and this is the lowest that a search found in this cell."]}, "run_times": {"this_property": ["Our DFT code, r²SCAN+U single point with density of states (18 atoms, 196 k-points, 864-point k-mesh for the density of states, spin-polarised): 82 s on 16 vCPUs (AMD EPYC)."]}}